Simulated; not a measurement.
{"formula": "C10H11Br2CuNO5S", "space_group": "P-1", "property": "effective masses", "method": {"name": "r²SCAN+rVV10 without spin–orbit coupling or phonons, as the bare bands' conductivity masses, averaged over each edge's carriers at 300 K", "program": "The DFT code and BoltzTraP2 26.3.1"}, "notes": ["A carrier's mass is the harmonic mean over directions.", "The distance to the next band is the least at one k-point, among the states within 0.1 eV of the edge.", "A density-of-states mass is that of one band with both spins which would hold as many carriers.", "The moments are held in their order, which a real crystal may have lost at 300 K. Another order, even of nearly the same energy, can halve or double a heavy mass.", "Values are capped at 50 mₑ. A heavier mass is only rough, and the interpolation's noise can make it far too light.", "Coordinates of k are in the reciprocal axes of the conventional cell.", "The remaining notes are on the crystal's structure and ground state.", "r²SCAN binds monovalent Cu in oxides too weakly against divalent Cu and the metal, by about 0.1 eV for each Cu atom in our test against measurement. So it makes Cu₂O unstable against CuO and Cu, though the real one is stable.", "Without a U, the gap in r²SCAN+rVV10 of a compound with moments on an open d shell can be several times too narrow.", "r²SCAN+rVV10 can choose the wrong magnetic order, or give one to a crystal that really has none."], "caution": "Some of these results are doubtful; see the notes after them.", "values": {"electron_mass_mₑ": "over 50", "electron_masses_by_direction_mₑ": {"at 21° from [110]": "over 50", "at 14° from [1−10]": "over 50", "at 10° from the normal to the ab plane": "over 50"}, "electron_density_of_states_mass_mₑ": 14, "effective_density_of_conduction_states_at_300_K_per_cm3": 1.3e+21, "conduction_bottom_at": "zone-boundary point k = (0, 0, 0.5)", "distance_to_the_next_conduction_band_of_its_spin_eV": 0.0, "distance_to_the_conduction_bottom_of_the_other_spin_eV": 1.03, "hole_mass_mₑ": 9.6, "hole_masses_by_direction_mₑ": {"at 16° from a": 6.0, "at 17° from the normal to the ac plane": 12, "at 10° from the normal to the ab plane": 16}, "hole_density_of_states_mass_mₑ": 3.5, "effective_density_of_valence_states_at_300_K_per_cm3": 1.7e+20, "valence_top_at": "zone-boundary point k = (0, 0.5, 0.5)", "distance_to_the_next_valence_band_of_its_spin_eV": 0.07, "distance_to_the_valence_top_of_the_other_spin_eV": 0.06}, "structure": {"cell": {"a": 5.164, "b": 9.126, "c": 14.7, "alpha": 88.83, "beta": 90.17, "gamma": 72.66}, "sites": [["N", "2i", 0.1331, 0.0752, 0.2836], ["H", "2i", 0.0321, 0.3269, 0.456], ["H", "2i", -0.0542, 0.4311, 0.615], ["H", "2i", 0.1533, 0.4113, 0.7136], ["H", "2i", 0.1352, 0.7021, 0.7097], ["H", "2i", 0.1777, 0.1244, 0.4557], ["H", "2i", 0.2115, 0.2842, 0.3082], ["H", "2i", 0.232, 0.4596, 0.9596], ["H", "2i", 0.4085, 0.1834, 0.6026], ["H", "2i", 0.3185, -0.0126, 0.9049], ["H", "2i", 0.2938, 0.4282, 0.6041], ["H", "2i", 0.4124, 0.1386, 0.207], ["Cu", "2i", 0.035, 0.0755, 0.6733], ["C", "2i", 0.0225, 0.2214, 0.425], ["C", "2i", 0.0551, 0.2287, 0.3224], ["C", "2i", 0.1518, 0.3829, 0.6419], ["C", "2i", 0.2561, 0.2221, 0.9391], ["C", "2i", 0.3235, 0.3572, 0.9216], ["C", "2i", 0.3233, 0.0469, 0.2239], ["C", "2i", 0.3563, 0.7729, 0.1959], ["C", "2i", 0.372, 0.0919, 0.891], ["C", "2i", 0.4351, 0.9074, 0.1764], ["C", "2i", 0.4887, 0.6423, 0.1443], ["O", "2i", 0.1801, 0.7645, 0.2559], ["O", "2i", 0.2325, 0.2193, 0.6332], ["O", "2i", 0.2883, 0.8482, 0.4519], ["O", "2i", 0.3262, 0.9242, 0.6084], ["O", "2i", 0.5028, 0.6555, 0.5691], ["S", "2i", 0.298, 0.7992, 0.5483], ["Br", "2i", 0.002, 0.7771, 0.9688], ["Br", "2i", 0.3872, 0.4613, 0.166]], "relaxed_in": "r²SCAN+rVV10", "starting_structure": "a measured one from the Crystallography Open Database"}, "ground_state": {"method": "r²SCAN+rVV10", "program": "dft", "energy_above_hull_meV_per_atom": 284, "magnetic_order": "ferromagnetic", "kind_of_order_is_decided_in_this_method": false}, "notes_on_the_results": {"notes": ["Electrons, whose edge lies at the zone-boundary point k = (0, 0, 0.5): 110 mₑ at 21° from [110], 190 at 14° from [1−10] and 830 at 10° from the normal to the ab plane, with a harmonic mean of 190. Their density-of-states mass, that of one band with both spins which would hold as many carriers as all their valleys do, is 13.9 mₑ. At the edge's own wavevector, the next band of its spin lies 0.02 eV higher. Among the states within 0.1 eV of the edge, that vertical distance falls to zero. The other spin's edge lies about 1.03 eV higher.", "The gap of these bands, 1.37 eV, is well under HSE06's, 2.92, but HSE06 can overstate the gaps of such compounds, so either may be the nearer.", "The remaining notes are on the crystal's structure and ground state.", "Its volume ends 6% smaller than in the measured structure from which it began. The calculation leaves out thermal and zero-point expansion.", "The magnetic order is undecided, since the lowest states are too close to rank with confidence."], "on_the_method": {"known_error": "We have no test on magnets or on crystals of molecules or on bands as narrow as its electrons' and holes', whose masses depend strongly on the functional, and whose real carriers often hop as small polarons."}}, "run_times": {"this_property": ["r²SCAN+rVV10 single point with band energies, 4 runs (62 atoms, 64 k-points, spin-polarised): from 59 s (bands at 50 k-points) to 6.1 min (bands at 320 k-points) on 16 vCPUs, summing to 10 min.", "BoltzTraP2, band interpolation and Boltzmann transport (62 atoms, 6 bands, 131 irreducible k-points): 2 s on 4 vCPUs (Intel Xeon).", "Together these used 2.7 vCPU-hours."]}}